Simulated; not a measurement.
{"formula": "MoTeSe", "space_group": "P6_3mc", "property": "relaxed structure and formation energy", "method": {"name": "r²SCAN+rVV10", "program": "dft", "known_error": "On layered crystals in our tests, it missed measured formation enthalpies by 0.08 eV per atom and volumes by 1.9% on average. Its competing phases and elements may have used any of our builds. Put on one zero, their energies agreed within 0.13 meV per atom in nine of ten, but about one magnetic run in fifty ended in another state."}, "notes": ["A learned potential took the relaxation's first steps, and DFT finished it. No distortion of lower symmetry was looked for, except any that an order of spins or orbitals brings, so the crystal may be unstable against one.", "The values with spin–orbit coupling rest on a further run, with no atom moved. All the others leave it out.", "The hull is built from a list of measured and predicted phases of these elements, in the same method. Most of those were relaxed by a learned potential and then loosely by DFT, which in a few left the potential's cell as it was.", "In our tests the cohesive energies of 22 transition metals missed by 0.4 eV per atom on average, and a compound carries its elements' errors in proportion.", "The formation energy is relative to bcc Mo, trigonal Te and trigonal Se.", "Without spin–orbit coupling, a narrow gap in r²SCAN+rVV10 of a compound of Sb, Te, Hg or Tl can be too wide as well as too narrow."], "structure": {"cell": {"a": 3.422, "c": 13.589}, "sites": [["Mo", "2b", "1/3", "2/3", 0], ["Te", "2b", "1/3", "2/3", 0.3635], ["Se", "2b", "1/3", "2/3", 0.6179]], "relaxed_in": "r²SCAN+rVV10", "before_relaxation": {"source": "a calculated one from the Open Quantum Materials Database", "space_group": "P6_3mc", "cell": {"a": 3.433, "c": 13.883}, "sites": [["Mo", "2b", "1/3", "2/3", 0], ["Te", "2b", "1/3", "2/3", 0.3651], ["Se", "2b", "1/3", "2/3", 0.6165]]}}, "values": {"formation_energy_eV_per_atom": -0.506, "energy_above_hull_meV_per_atom": 24, "cohesive_energy_eV_per_atom": 4.24, "band_gap_eV": 0.8, "gap_is_direct": false, "least_direct_gap_eV": 1.31, "density_g_per_cm3": 7.29, "volume_Å3_per_atom": 22.97, "magnetic_order": "none", "formation_energy_with_spin_orbit_eV_per_atom": -0.501, "band_gap_with_spin_orbit_eV": 0.79, "least_direct_gap_with_spin_orbit_eV": 1.23, "dimensions_of_bonding": 2, "is_polar": true, "nearest_neighbours_Å": {"Mo–Se": 2.54, "Mo–Te": 2.71}, "neighbours": {"Mo": "3 Se at 2.54 Å and 3 Te at 2.71 Å [MoSe₃Te₃ trigonal prism]", "Te": "3 Mo at 2.71 Å", "Se": "3 Mo at 2.54 Å"}, "shortest_distances_of_other_pairs_Å": {"Mo–Mo": 3.42}, "lowest_mixture_of_other_formulas": [{"formula": "MoTe2", "space_group": "P6_3/mmc", "share_of_atoms": 0.5, "formation_energy_eV_per_atom": -0.306, "structure_is_from": "the Materials Project"}, {"formula": "MoSe2", "space_group": "R3m", "share_of_atoms": 0.5, "formation_energy_eV_per_atom": -0.754, "structure_is_from": "the Materials Project"}], "energy_above_that_mixture_meV_per_atom": 24}, "notes_on_the_results": {"notes": ["Through its 3 Te and 3 Se, Mo shares edges with 6 Mo.", "The strongest bonds, judged by their lengths, form layers, and the shortest contact between those is Te–Se at 3.88 Å.", "Another structure of this formula, one from the Materials Project in space group P-3m1, lies 6 meV per atom above the crystal.", "No moments survive from a start with parallel spins.", "The band gap is indirect, from Γ to a point near k = (0.19, 0.19, 0). The least direct gap lies at K. Here k is in the reciprocal axes of the conventional cell."]}, "run_times": {"relaxation_and_ground_state": ["The learned potential PET-MAD, first guess at the structure, which DFT may not use (6 atoms): 13 s on 4 vCPUs (AMD EPYC).", "r²SCAN+rVV10 single point, 3 runs (6 atoms): from 12 s (128 k-points) to 16 s (576 k-points) on 4 vCPUs (AMD EPYC), summing to 43 s.", "r²SCAN+rVV10 relaxation, 3 runs (6 atoms): from 14 s (363 k-points, 2 steps) to 21 s (243 k-points, 5 steps) on 4 vCPUs (AMD EPYC), summing to 54 s.", "r²SCAN+rVV10 single point with band energies, 3 runs (6 atoms, 243 k-points): from 10 s (bands at 8 k-points) to 27 s (bands at 97 k-points) on 4 vCPUs (AMD EPYC), summing to 53 s.", "r²SCAN+rVV10+SOC single point with band energies (6 atoms, 128 k-points, bands at 11 k-points): 28 s on 4 vCPUs (AMD EPYC).", "Together these used 13 vCPU-minutes."]}}